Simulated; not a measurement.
{"series": "Mo on C's site in different crystals", "what_changes": "the host, in order of its band gap", "about": "These values are gathered from the members' own records, and the series may have further members that aren't given here. A pair of members is compared in the methods that have both. The methods disagree on it if two put it in opposite orders, each by more than any stated margin, and it's otherwise too close to tell if one is within that margin. Signs are counted likewise. A percentage is null where the mean size is within the margin. Agreement between methods doesn't show that they're right.", "quantities": [{"quantity": "the donor level, at which it stops being positive, in eV below the conduction-band bottom", "methods_and_checks": ["Each member is one guest atom in a supercell at one k-point, corrected for the cell's size, and usually by a larger cell in r²SCAN, which in narrow gaps has four. With VASP its structures were searched for in PBEsol and relaxed in r²SCAN, with rVV10 where that is named. The hybrids HSE06 and DD-RSH-CAM, in our DFT code, start mainly from those and from each other's, and r²SCAN's levels are set against HSE06's band edges, so the three aren't independent. Spin–orbit coupling is left out. Where an element has several sites, members may be on different ones. A value that isn't settled is left out, and the members' own records have further doubts. On 104 measured levels r²SCAN was 14% of the gap off on average, which passed our mark. It missed on 3d metals on a site and in Ge. On 105 measured levels HSE06 was 13% of the gap off on average, which passed our mark. It missed on 3d metals on a site, on interstitials and in Ge. On 98 measured levels DD-RSH-CAM was 16% of the gap off on average, which passed our mark. It missed on 3d metals on a site, on interstitials, in Ge, on single acceptors, on interstitial hydrogen and on 3d metals. The tests of the method as it's run here weren't blind: the calculation, and our rules for which values count, were refined after results on those cases had been seen, though nothing was fitted to them. In earlier blind tests against measurement, all three passed our mark on hydrogen and missed it on single donors, and r²SCAN passed it on 3d metals and missed it on single acceptors. A level in the gap is never negative, so the tally of signs says nothing here."], "members": [{"member": "SiC (F-43m)", "r²SCAN": 0.32, "HSE06": 0.43, "DD-RSH-CAM": 0.51}, {"member": "SiC (P6_3mc)", "r²SCAN": 1.33, "HSE06": 1.44, "DD-RSH-CAM": 1.5}, {"member": "C (Fd-3m)", "r²SCAN": 4.42, "HSE06": 4.54, "DD-RSH-CAM": 4.7}, {"member": "Si2CN4 (Aea2)", "r²SCAN": 3.06, "HSE06": 3.14, "DD-RSH-CAM": 4.23}], "agreement": {"margin": 0.05, "all methods": {"on_each_member's_sign": {"agree": 4, "disagree": 0}, "on_each_pair's_order": {"agree": 6, "disagree": 0}}, "HSE06 against r²SCAN": {"on_each_member's_sign": {"agree": 4, "disagree": 0}, "on_each_pair's_order": {"agree": 6, "disagree": 0}, "mean_difference": 0.105, "mean_absolute_difference_as_percent_of_the_mean_size": 4.6, "mean_absolute_difference_in_changes_between_members_as_percent_of_their_mean_size": 0.9}, "DD-RSH-CAM against r²SCAN": {"on_each_member's_sign": {"agree": 4, "disagree": 0}, "on_each_pair's_order": {"agree": 6, "disagree": 0}, "mean_difference": 0.453, "mean_absolute_difference_as_percent_of_the_mean_size": 19.8, "mean_absolute_difference_in_changes_between_members_as_percent_of_their_mean_size": 22.0}}}, {"quantity": "the acceptor level, at which it turns negative, in eV above the valence-band top", "methods_and_checks": ["Each member is one guest atom in a supercell at one k-point, corrected for the cell's size, and usually by a larger cell in r²SCAN, which in narrow gaps has four. With VASP its structures were searched for in PBEsol and relaxed in r²SCAN, with rVV10 where that is named. The hybrids HSE06 and DD-RSH-CAM, in our DFT code, start mainly from those and from each other's, and r²SCAN's levels are set against HSE06's band edges, so the three aren't independent. Spin–orbit coupling is left out. Where an element has several sites, members may be on different ones. A value that isn't settled is left out, and the members' own records have further doubts. On 104 measured levels r²SCAN was 14% of the gap off on average, which passed our mark. It missed on 3d metals on a site and in Ge. On 105 measured levels HSE06 was 13% of the gap off on average, which passed our mark. It missed on 3d metals on a site, on interstitials and in Ge. On 98 measured levels DD-RSH-CAM was 16% of the gap off on average, which passed our mark. It missed on 3d metals on a site, on interstitials, in Ge, on single acceptors, on interstitial hydrogen and on 3d metals. The tests of the method as it's run here weren't blind: the calculation, and our rules for which values count, were refined after results on those cases had been seen, though nothing was fitted to them. In earlier blind tests against measurement, all three passed our mark on hydrogen and missed it on single donors, and r²SCAN passed it on 3d metals and missed it on single acceptors. A level in the gap is never negative, so the tally of signs says nothing here."], "members": [{"member": "SiC (F-43m)", "note": "None was found in each method."}, {"member": "SiC (P6_3mc)", "r²SCAN": 3.02, "HSE06": 3.02, "DD-RSH-CAM": 3.12}, {"member": "C (Fd-3m)", "r²SCAN": 4.11, "HSE06": 4.01, "DD-RSH-CAM": 4.19}, {"member": "Si2CN4 (Aea2)", "r²SCAN": 2.99, "HSE06": 3.09, "DD-RSH-CAM": 4.36}], "agreement": {"margin": 0.05, "all methods": {"on_each_member's_sign": {"agree": 3, "disagree": 0}, "on_each_pair's_order": {"agree": 1, "disagree": 1, "too_close_to_tell": 1}}, "HSE06 against r²SCAN": {"on_each_member's_sign": {"agree": 3, "disagree": 0}, "on_each_pair's_order": {"agree": 2, "disagree": 0, "too_close_to_tell": 1}, "mean_difference": 0.0, "mean_absolute_difference_as_percent_of_the_mean_size": 2.0, "mean_absolute_difference_in_changes_between_members_as_percent_of_their_mean_size": 17.9}, "DD-RSH-CAM against r²SCAN": {"on_each_member's_sign": {"agree": 3, "disagree": 0}, "on_each_pair's_order": {"agree": 1, "disagree": 1, "too_close_to_tell": 1}, "mean_difference": 0.517, "mean_absolute_difference_as_percent_of_the_mean_size": 15.3, "mean_absolute_difference_in_changes_between_members_as_percent_of_their_mean_size": 115.2}}}, {"quantity": "formation energy from the elements at 0 K, with the Fermi level in mid-gap, in eV", "methods_and_checks": ["The guest comes from its element at 0 K, and any atom that it replaces returns to its own, so no compound limits their chemical potentials. The Fermi level is in the middle of HSE06's gap, and each method has its own lowest charge there. The elements have r²SCAN's structures and magnetic orders in each method, but for weak moments and moves worth under 0.05 eV, and any change that r²SCAN found in a larger supercell is added in each. Unless it's noted otherwise, the r²SCAN and rev-vdW-DF2 values are VASP's, shifted by our DFT code's difference from it on single points in r²SCAN. The HSE06 value comes from the same code and supercells as its levels, with no dispersion forces. The rev-vdW-DF2 value comes from single points in VASP on r²SCAN's structures and spins, at each charge within 0.5 eV of the lowest in r²SCAN. HSE06's and rev-vdW-DF2's formation energies haven't been checked against measurements."], "members": [{"member": "SiC (F-43m)", "note": "HSE06's value rests on elemental Mo, and a hybrid is poorly suited to a metal with partly filled d bands.", "r²SCAN": 7.3, "HSE06": 7.23, "rev-vdW-DF2": 7.16}, {"member": "SiC (P6_3mc)", "note": "HSE06's value rests on elemental Mo, and a hybrid is poorly suited to a metal with partly filled d bands.", "r²SCAN": 8.11, "HSE06": 7.83, "rev-vdW-DF2": 7.87}, {"member": "C (Fd-3m)", "note": "HSE06's value rests on elemental Mo, and a hybrid is poorly suited to a metal with partly filled d bands.", "r²SCAN": 12.15, "HSE06": 12.05, "rev-vdW-DF2": 12.43}, {"member": "Si2CN4 (Aea2)", "note": "The charge in mid-gap is 0 in r²SCAN, 0 in HSE06, −1 in rev-vdW-DF2. HSE06's value rests on elemental Mo, and a hybrid is poorly suited to a metal with partly filled d bands.", "r²SCAN": 3.19, "HSE06": 3.33, "rev-vdW-DF2": 3.25}], "agreement": {"margin": 0.1, "all methods": {"on_each_member's_sign": {"agree": 4, "disagree": 0}, "on_each_pair's_order": {"agree": 6, "disagree": 0}}, "HSE06 against r²SCAN": {"on_each_member's_sign": {"agree": 4, "disagree": 0}, "on_each_pair's_order": {"agree": 6, "disagree": 0}, "mean_difference": -0.0775, "mean_absolute_difference_as_percent_of_the_mean_size": 1.9, "mean_absolute_difference_in_changes_between_members_as_percent_of_their_mean_size": 4.7}, "rev-vdW-DF2 against r²SCAN": {"on_each_member's_sign": {"agree": 4, "disagree": 0}, "on_each_pair's_order": {"agree": 6, "disagree": 0}, "mean_difference": -0.01, "mean_absolute_difference_as_percent_of_the_mean_size": 2.3, "mean_absolute_difference_in_changes_between_members_as_percent_of_their_mean_size": 6.4}}}]}